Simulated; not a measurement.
{"formula": "Ti2GeO6", "space_group": "P4_2/mnm", "property": "Bader charges", "method": {"name": "r²SCAN, with Bader's analysis of the density", "program": "our DFT code", "known_error": "In our tests on over 100 crystals, our DFT code's and VASP's mean charges of an element differed by 0.01 e in the median, and by about 0.3 e at most, in perchlorates, where our DFT code's match a calculation with all the electrons."}, "notes": ["A Bader charge is not an oxidation state: in a salt it's usually smaller, and in an alloy it also counts how the atoms share the space.", "Our own script averages the atoms' charges, and gives any maximum of the density on a bond between two like atoms of a non-metal or metalloid to those atoms.", "The remaining notes are on the crystal's structure and ground state.", "The gap in r²SCAN is typically 20 to 30% too narrow, by our tests."], "structure": {"cell": {"a": 4.534, "c": 8.807}, "sites": [["Ti", "4e", 0, 0, 0.3344], ["Ge", "2a", 0, 0, 0], ["O", "4f", 0.2996, 0.2996, 0], ["O", "8j", 0.3077, 0.3077, 0.3385]], "relaxed_in": "r²SCAN", "starting_structure": "a calculated one from the Alexandria database"}, "values": {"mean_charges_e": {"Ti": 2.39, "Ge": 2.58, "O": -1.23}, "mean_basin_volumes_Å3": {"Ti": 6.8, "Ge": 6.0, "O": 11.8}}, "ground_state": {"method": "r²SCAN", "program": "our DFT code", "energy_above_hull_meV_per_atom": 34, "magnetic_order": "none"}, "run_times": {"this_property": ["Our DFT code, r²SCAN single point with Bader charges (18 atoms, 192 k-points): 18 s on 4 vCPUs (AMD EPYC)."]}}